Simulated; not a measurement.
{"formula": "Li2Sc2IrPdSn2", "space_group": "P-4m2", "property": "relaxed structure and formation energy", "method": {"name": "r²SCAN", "program": "dft", "known_error": "On alloys and other crystals with few anions or none in our tests, it missed measured formation enthalpies by 0.05 eV per atom and volumes by 1.5% on average. Its competing phases and elements may have used any of our builds. Put on one zero, their energies agreed within 0.13 meV per atom in nine of ten, but about one magnetic run in fifty ended in another state."}, "notes": ["A learned potential took the relaxation's first steps, and DFT finished it. No distortion of lower symmetry was looked for, except any that an order of spins or orbitals brings, so the crystal may be unstable against one.", "The values with spin–orbit coupling rest on a further run, with no atom moved. All the others leave it out.", "The hull is built from a list of measured and predicted phases of these elements, in the same method. Most of those were relaxed by a learned potential and then loosely by DFT, which in a few left the potential's cell as it was.", "In our tests the cohesive energies of 22 transition metals missed by 0.4 eV per atom on average, and a compound carries its elements' errors in proportion.", "The states at the Fermi level are averaged over about 0.1 eV.", "A label such as Li1 counts that element's sites, in the structure's order.", "Our list of phases has no other structure of this formula, so none was compared.", "r²SCAN puts grey tin, the reference for Sn, about 0.1 eV per atom too far below white tin, the metal (against the real difference in Mehl et al., arXiv:2010.07168). So a metal's formation energy can be about 0.1 eV too high for each Sn atom, as our fit to measured intermetallics also finds, with a wide scatter. That changes its energy above the hull only where elemental Sn is a competing phase."], "values": {"formation_energy_eV_per_atom": -0.811, "energy_above_hull_meV_per_atom": 0, "cohesive_energy_eV_per_atom": 4.43, "band_gap_eV": 0.0, "states_at_fermi_level_per_eV_per_atom": 0.42, "unenhanced_sommerfeld_coefficient_mJ_per_K2_per_mol_of_atoms": 0.99, "density_g_per_cm3": 7.82, "volume_Å3_per_atom": 16.98, "magnetic_order": "none", "formation_energy_with_spin_orbit_eV_per_atom": -0.806, "band_gap_with_spin_orbit_eV": 0.0, "states_at_fermi_level_with_spin_orbit_per_eV_per_atom": 0.41, "dimensions_of_bonding": 3, "is_polar": false, "nearest_neighbours_Å": {"Li–Sc": 2.78, "Sc–Ir": 2.78, "Li–Sn": 2.8, "Pd–Sn": 2.81}, "neighbours": {"Li1": "4 Sc at 2.78 Å, 4 Sn at 2.80 Å, 4 Ir at 3.24 Å and 2 Pd at 3.24 Å", "Li2": "4 Sn at 2.81 Å, 4 Sc at 2.83 Å, 4 Pd at 3.24 Å and 2 Ir at 3.24 Å", "Sc": "4 Li (2 at 2.78 and 2 at 2.83 Å), 2 Ir at 2.78 Å, 2 Pd at 2.83 Å and 6 Sn (1 at 3.18, 4 at 3.24 and 1 at 3.30 Å)", "Ir": "4 Sc at 2.78 Å, 4 Sn at 2.80 Å and 6 Li at 3.24 Å", "Pd": "4 Sn at 2.81 Å, 4 Sc at 2.83 Å and 6 Li at 3.24 Å", "Sn": "4 Li (2 at 2.80 and 2 at 2.81 Å), 2 Ir at 2.80 Å, 2 Pd at 2.81 Å and 6 Sc (1 at 3.18, 4 at 3.24 and 1 at 3.30 Å)"}, "lowest_mixture_of_other_formulas": [{"formula": "LiScIrSn", "space_group": "F-43m", "share_of_atoms": 0.5, "formation_energy_eV_per_atom": -0.78, "structure_is_from": "Alexandria"}, {"formula": "LiScPdSn", "space_group": "F-43m", "share_of_atoms": 0.5, "formation_energy_eV_per_atom": -0.831, "structure_is_from": "our own calculations"}], "energy_above_that_mixture_meV_per_atom": -5}, "structure": {"cell": {"a": 4.577, "c": 6.483}, "sites": [["Li", "1a", 0, 0, 0], ["Li", "1c", 0.5, 0.5, 0.5], ["Sc", "2g", 0, 0.5, 0.2431], ["Ir", "1b", 0.5, 0.5, 0], ["Pd", "1d", 0, 0, 0.5], ["Sn", "2g", 0, 0.5, 0.7525]], "relaxed_in": "r²SCAN", "before_relaxation": {"source": "a calculated one from the Open Quantum Materials Database", "space_group": "P-4m2", "cell": {"a": 4.599, "c": 6.499}, "sites": [["Li", "1a", 0, 0, 0], ["Li", "1c", 0.5, 0.5, 0.5], ["Sc", "2g", 0, 0.5, 0.2434], ["Ir", "1b", 0.5, 0.5, 0], ["Pd", "1d", 0, 0, 0.5], ["Sn", "2g", 0, 0.5, 0.7523]]}}, "notes_on_the_results": {"notes": ["The formation energy is relative to bcc Li, hcp Sc (ferromagnetic in r²SCAN, unlike the real metal; the moments lower that metal by about 40 meV per Sc atom), fcc Ir, fcc Pd (ferromagnetic in r²SCAN, unlike the real metal; the moments lower that metal by about 10 meV per Pd atom) and grey Sn.", "No lower state came from starting with parallel or opposed spins."]}, "run_times": {"relaxation_and_ground_state": ["The learned potential PET-MAD, first guess at the structure, which DFT may not use (8 atoms): 33 s on 4 vCPUs (AMD EPYC).", "r²SCAN single point, 9 runs: from 10 s (8 atoms, 256 k-points, light settings) to 59 s (16 atoms, 128 k-points, spin-polarised, light settings) on 4 vCPUs (Intel Xeon), summing to 4.0 min.", "r²SCAN single point, 2 runs (16 atoms, 128 k-points, spin-polarised, light settings): 17 to 20 s each on 16 vCPUs (Intel Xeon).", "r²SCAN relaxation (8 atoms, 256 k-points, 4 steps): 31 s on 4 vCPUs (Intel Xeon).", "r²SCAN single point with band energies (8 atoms, 360 k-points, bands at 157 k-points): 21 s on 4 vCPUs (Intel Xeon).", "r²SCAN single point with density of states (8 atoms, 245 k-points, 1,960-point k-mesh for the density of states): 26 s on 4 vCPUs (Intel Xeon).", "r²SCAN+SOC single point with density of states (8 atoms, 245 k-points, 1,960-point k-mesh for the density of states): 31 s on 16 vCPUs (Intel Xeon).", "Together these used 42 vCPU-minutes."]}}